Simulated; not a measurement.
{"step": "chd* → cyclo[CH2CHCHCHCHCH]* + H*", "covered_by": "CO*, 6 in the cell, or 5.8 a nm²", "abbreviations": {"chd": "1,3-cyclohexadiene, C6H8"}, "face": "Ir(111)", "about": "Part of a network of reactions for the thermal atomic layer deposition of Ir on itself. The slab was cut from the crystal at rev-vdW-DF2's lattice (a = 3.859 Å), and is 11.1 Å thick, with its lowest 67% of atoms held. In rev-vdW-DF2's tests of this slab with Cl, CO and an adatom, a finer k-mesh than the energies' moved an energy of adsorption by up to 0.02 eV (1.0%), a wider cell (where the site was the same) by 0.05 eV (2.3%), and more held layers by 0.06 eV (2.9%), where the percentages are of those energies' mean size.", "method": "Plane-wave PAW DFT in our DFT code. rev-vdW-DF2 made the structures and vibrations, from starts that learned potentials proposed, and r²SCAN+rVV10, optB88-vdW and RPBE are single points on those structures. optB88-vdW is close kin to rev-vdW-DF2, so their agreement shows little. RPBE has no dispersion, so it binds large fragments too weakly, to the slab and to each other. A star marks what is adsorbed. Energies are electronic, with no zero-point energy unless they say so. PET-MAD ran with D3 dispersion. The slab is Ir96, with its lowest 64 atoms held, in a cell of 1.03 nm² by 27.5 Å, with a dipole correction. Its k-mesh is 2×2 shifted for structures and 3×3 shifted for energies, which are extrapolated from a Gaussian smearing of 0.2 eV. Each energy had a search for lower electronic states. rev-vdW-DF2's also tested for a magnet, and the other methods have spin only where it found one. In a bond or a structure the slab's atoms are marked (s) and the layer's (l), and z is from the slab's highest atom under the layer alone. Atoms count as bonded within 1.22 times the sum of their covalent radii plus 0.1 Å, and hollows of different stacking aren't told apart. Wavenumbers are with the slab held still, so by the reduced mass the stretch of a bond to one of its atoms is too low, by up to about half where that atom is much the lighter. The layer is held still too, so the stretch of a heavy atom's bond to one of its light atoms can be several times too low. The layer's copies are spectators, and whatever the equation names is added to them. Every structure has that same count, which stay whole on the slab but are arranged anew, and its energy is taken against the layer alone, as its own search arranged it, which needn't be the lowest way. What is added can squeeze the spectators into the rest of a small cell, which can cost more than on a wide face at this coverage. Only a metal atom that is added, bare or in a complex, may bond to spectators, and not if one of its ligands is their like. Any other bond to one counts as another species, and so as another step. Whether such a layer would form, or last at a process's temperature, isn't tested here. Each reactant and product is at its lowest found, in a cell of its own with the whole layer.", "the_layer_alone_in_rev-vdW-DF2": {"copies_by_their_bonds": {"C to 1 Ir": 6}}, "search": "The learned potential PET-MAD began 18 scans and 40 guesses with the bonds half made, tried tops in 112 further arrangements of the spectators, and refined the lowest. DFT tried 3 of its lowest paths, and a lower one may exist. Moves between sites, of the spectators too, are taken to be faster than the step.", "known_errors": ["Against 15 barriers of small molecules on Ru, Rh, Ir and NiAl, derived from measurements (three are those of functionals that match molecular beams, one of them RPBE), the mean absolute error was 0.41 eV (46% of the mean size) in rev-vdW-DF2, 0.50 (55%) in r²SCAN+rVV10, 0.35 (39%) in optB88-vdW and 0.16 (18%) in RPBE. On average rev-vdW-DF2 put the 7 from the gas 0.56 eV (77%) too low, the 5 splittings on the surface 0.29 eV (31%) too low and the 3 recombinations 0.28 eV (22%) too high. In rev-vdW-DF2, 29 differences between them of over 0.2 eV (0.87 on average) were 58% off, and 86% had the right sign. So rev-vdW-DF2 missed our pass mark (0.2 eV and 25%, with differences under 50% off and 85% right in sign). RPBE met it. Trends between faces are barely tested. No measured case had a halogen, a precursor or a large ligand, or was on Mo or a silicide.", "That check is of clean faces. Among spectators only two values were checked, water's binding among O on Ru and CO's barrier to burning among O on Rh (with 0.44 of a layer, against the measured 0.5), and the mean absolute error was 0.18 eV (20% of the mean size) in rev-vdW-DF2, 0.33 (37%) in r²SCAN+rVV10, 0.18 (21%) in optB88-vdW and 0.27 (30%) in RPBE. These are too few for a pass.", "A lower arrangement may exist. A fragment that is no step's reactant has seldom had such a start.", "Of 161 random states and tops on covered faces, a search twice as long from another seed found one lower by over 0.1 eV for 29 (18%), by 1.12 eV at most, and only a higher one for 25. It found one for 1 of the 2 that had none.", "In 14 random cases with no spin in the narrower cells, VASP's r²SCAN+rVV10 gave the saddles' heights over their two ends within 0.008 eV of this program's on average (1.0% of their mean size), and 0.04 eV at worst."], "outcome": "The top is a saddle that was converged on DFT's forces, with a negative curvature along its mode. DFT relaxations from its two sides gave the structures before and after it. Those could stop at 0.05 eV/Å, so either may be a shelf and no true minimum.", "top_above_the_reactants_eV": {"covered": {"rev-vdW-DF2": 0.59, "r²SCAN+rVV10": 0.56, "optB88-vdW": 0.69, "RPBE": 0.74, "range": "0.18 eV, 28% of their mean size (0.13 eV without RPBE)"}, "clean": {"rev-vdW-DF2": 0.44, "r²SCAN+rVV10": 0.4, "optB88-vdW": 0.53, "RPBE": 0.56}}, "top_above_the_free_molecule_eV": {"covered": {"rev-vdW-DF2": -1.25, "r²SCAN+rVV10": -1.76, "optB88-vdW": -1.03, "RPBE": 1.29, "range": "3.05 eV, 229% of their mean size (0.73 eV without RPBE)", "signs": "differ, but only by RPBE's"}, "clean": {"rev-vdW-DF2": -2.09, "r²SCAN+rVV10": -2.56, "optB88-vdW": -1.85, "RPBE": -0.25}}, "rise_of_the_top_from_the_clean_face_eV": {"rev-vdW-DF2": 0.84, "r²SCAN+rVV10": 0.8, "optB88-vdW": 0.82, "RPBE": 1.54, "range": "0.74 eV, 74% of their mean size (0.04 eV without RPBE)", "signs": "agree"}, "rates": {"about": "By transition-state theory, at kT/h over the highest in free energy of the top and the two sides, with no tunnelling, diffusion or count of equivalent paths. Where two fragments meet, a constant is per site, and is to be multiplied by both coverages. The adsorbate's atoms vibrate harmonically on a rigid slab, with imaginary modes and those under 50 cm⁻¹ raised to that, which understates the entropy of what is loosely bound. They leave out the layer's own vibrations and the entropy of its arrangements. The products apart have no energy here, so no rise to them is counted.", "°C": [200, 300, 400], "forward": {"rev-vdW-DF2_zero_point_change_to_the_top_eV": -0.11, "rev-vdW-DF2_prefactor_over_the_top_at_300_°C_per_s": "5.4e+12", "log10_rate_constant_per_s": {"rev-vdW-DF2": [7.6, 8.5, 9.2], "r²SCAN+rVV10": [7.9, 8.8, 9.4], "optB88-vdW": [6.5, 7.7, 8.5], "RPBE": [6.0, 7.2, 8.1], "range": [1.9, 1.6, 1.3], "range_without_RPBE": [1.4, 1.1, 0.9]}}, "from_the_gas": {"about": "Of an ideal gas that is trapped at every collision, and then either leaves or takes this step, on 15 sites a nm². It assumes a free way to where the path begins, which may be a ready hole in the layer, so the real chance may be orders of magnitude lower.", "collisions_per_site_and_s_at_10_Pa": [9000.0, 8200.0, 7600.0], "log10_chance_per_collision_if_the_way_in_is_free": {"rev-vdW-DF2": [0.0, 0.0, 0.0], "r²SCAN+rVV10": [0.0, 0.0, 0.0], "optB88-vdW": [0.0, 0.0, 0.0], "RPBE": [-19.4, -17.1, -15.4], "range": [19.4, 17.1, 15.4], "range_without_RPBE": [0.0, 0.0, 0.0]}}}, "in_rev-vdW-DF2": {"apart": {"chd*": "C to 1 Ir (×4)", "H*": "H to 1 Ir"}, "along_the_path": {"before": {"eV_against_the_top_on_the_structures_mesh": -0.57, "parting_C10–H11_Å": 1.13, "bonded": "C to 1 Ir (×4)"}, "top": {"eV_against_the_top_on_the_structures_mesh": 0.0, "parting_C10–H11_Å": 1.53, "bonded": "C to 1 Ir (×5); H to 1 Ir"}, "after": {"eV_against_the_top_on_the_structures_mesh": -0.57, "parting_C10–H11_Å": 2.55, "bonded": "C to 1 Ir (×5); H to 3 Ir"}}, "at_the_top": {"bonds_to_the_slab_Å": {"C1–Ir(s)": [2.19], "C3–Ir(s)": [2.2], "C5–Ir(s)": [2.15], "C10–Ir(s)": [2.39], "H11–Ir(s)": [1.63], "C13–Ir(s)": [2.17]}, "own_bonds_Å": {"C1–C3": 1.47, "C3–C5": 1.5, "C5–C7": 1.52, "C7–C10": 1.52, "C1–C13": 1.44, "C10–C13": 1.49}, "bader_charge_e": -0.0, "bader_charges_e": {"C1": -0.08, "C3": -0.08, "C5": -0.09, "C7": 0.06, "C10": -0.06, "C13": -0.07}, "work_function_eV": {"the_layer_alone": 6.11, "with_it": 5.32}, "wavenumbers_cm-1": "761i 150 169 200 273 342 396 437 482 514 544 570 602 799 820 862 869 894 927 942 982 1034 1053 1079 1133 1153 1169 1219 1294 1315 1324 1353 1379 1403 2070 2859 2979 2995 3001 3010 3023 3040", "to_the_nearest_spectators_Å": ["H4–O(l) 2.35", "H12–O(l) 2.36", "H6–C(l) 2.36"], "structure_Å": "C1 0.00 0.00 1.94; H2 0.04 -1.04 2.27; C3 1.26 0.75 1.88; H4 2.04 0.36 2.56; C5 1.07 2.23 1.88; H6 1.99 2.71 2.22; C7 -0.13 2.73 2.68; H8 -0.19 3.83 2.66; H9 0.00 2.43 3.74; C10 -1.43 2.11 2.19; H11 -2.02 3.29 1.43; H12 -2.26 2.29 2.89; C13 -1.29 0.64 1.94; H14 -2.14 0.03 2.25; Ir(s) -0.71 0.25 -0.12; Ir(s) 2.00 0.33 -0.14; Ir(s) 0.75 2.68 -0.20; Ir(s) -1.96 2.67 -0.07; O(l) 4.35 0.57 2.92; O(l) -4.55 2.83 2.97; C(l) 2.12 5.04 1.82"}}, "notes": ["In RPBE the reactant lies above the free molecule at this structure, so barriers and rates from that state mean little there."], "doubts": ["The barrier to getting through the layer from the gas has no estimate here, and may be what limits this step."], "run_times": ["a search for a fragment's layers with the learned potential PET-MAD (136 atoms): 3,047 s on 16 vCPUs (AMD EPYC).", "anneals by molecular dynamics, and relaxations with a learned potential, and not DFT (108 atoms): 97 s on one shared H100.", "relaxations with a learned potential, and not DFT (108 atoms): 1 s on one shared H100.", "rev-vdW-DF2 relaxation of a slab in our DFT code, 5 runs (108 atoms): 97 to 224 s each on 16 vCPUs (AMD EPYC, Intel Xeon).", "rev-vdW-DF2 single point on a slab in our DFT code, with a search for lower electronic states, 3 runs (108 to 122 atoms): 54 to 726 s each on 16 vCPUs (AMD EPYC).", "a search for a fragment's poses with the learned potential PET-MAD (110 atoms): 284 s on 16 vCPUs (AMD EPYC).", "a search for a step's saddles with the learned potential PET-MAD, 2 runs (110 to 122 atoms): 850 to 2,229 s each on 16 vCPUs (AMD EPYC, Intel Xeon).", "a search for a fragment's poses among spectators with the learned potential PET-MAD (122 atoms): 642 s on 16 vCPUs (Intel Xeon).", "rev-vdW-DF2 search for a saddle and its ends in our DFT code, with the learned potential PET-MAD choosing the steps (122 atoms): 1,260 s on 16 vCPUs (AMD EPYC).", "r²SCAN+rVV10 single point on a slab in our DFT code, with a search for lower electronic states, 2 runs (108 to 122 atoms): 230 to 370 s each on 16 vCPUs (AMD EPYC, Intel Xeon).", "optB88-vdW single point on a slab in our DFT code, with a search for lower electronic states, 2 runs (108 to 122 atoms): 79 to 106 s each on 16 vCPUs (AMD EPYC).", "RPBE single point on a slab in our DFT code, with a search for lower electronic states, 2 runs (108 to 122 atoms): 45 to 88 s each on 16 vCPUs (AMD EPYC).", "rev-vdW-DF2 force constants of an adsorbate by finite differences in our DFT code, 3 runs (122 atoms): 1,094 to 1,715 s each on 16 vCPUs (AMD EPYC, Intel Xeon)."]}